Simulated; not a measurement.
{"formula": "LaMnSe3", "space_group": "P2_1/c", "property": "effective masses", "method": {"name": "r²SCAN+rVV10 without spin–orbit coupling or phonons, as the bare bands' conductivity masses, averaged over each edge's carriers at 300 K", "program": "The DFT code and BoltzTraP2 26.3.1", "known_error": "We have no test on magnets, whose masses depend strongly on the functional."}, "notes": ["A carrier's mass is the harmonic mean over directions.", "The distance to the next band is the least at one k-point, among the states within 0.1 eV of the edge.", "The moments are held in their order, which a real crystal may have lost at 300 K. Another order, even of nearly the same energy, can halve or double a heavy mass.", "The remaining notes are on the crystal's structure and ground state.", "r²SCAN+rVV10 can choose the wrong magnetic order, or give one to a crystal that really has none."], "caution": "Some of these results are doubtful; see the notes after them.", "values": {"electron_mass_mₑ": 0.56, "electron_masses_by_direction_mₑ": {"at 4° from c": 0.22, "at 4° from the normal to the bc plane": 2.1, "along b": 2.4}, "electron_density_of_states_mass_mₑ": 2.3, "effective_density_of_conduction_states_at_300_K_per_cm3": 8.6e+19, "distance_to_the_next_conduction_band_of_its_spin_eV": 0.01, "hole_mass_mₑ": 0.64, "hole_masses_by_direction_mₑ": {"at 2° from c": 0.31, "along b": 1.0, "at 2° from the normal to the bc plane": 2.4}, "hole_density_of_states_mass_mₑ": 2.2, "effective_density_of_valence_states_at_300_K_per_cm3": 8e+19, "distance_to_the_next_valence_band_of_its_spin_eV": 0.07}, "structure": {"cell": {"a": 9.034, "b": 7.544, "c": 8.783, "beta": 117.65}, "sites": [["La", "4e", 0.1309, 0.217, 0.0613], ["Mn", "4e", 0.3093, 0.6193, 0.9212], ["Se", "4e", 0.0156, 0.5119, 0.7898], ["Se", "4e", 0.25, 0.6733, 0.6102], ["Se", "4e", 0.394, 0.2044, 0.447]], "relaxed_in": "r²SCAN+rVV10", "starting_structure": "a calculated one from the Alexandria database"}, "ground_state": {"method": "r²SCAN+rVV10", "program": "dft", "energy_above_hull_meV_per_atom": 105, "magnetic_order": "antiferromagnetic"}, "notes_on_the_results": {"notes": ["The gap of these bands, 0.20 eV, is well under HSE06's, 0.41, but HSE06 can overstate the gaps of such compounds, so either may be the nearer.", "The real crystal may be a metal, without these band edges.", "The magnetic cell is twice as large as the crystal's primitive cell. That folds the bands, so the next band can be the same one, brought from another wavevector.", "The remaining notes are on the crystal's structure and ground state.", "Another structure of this formula, one built by analogy with a form of LaCrSe₃, in space group Pnma, lies 73 meV per atom below the crystal.", "Calculated moments can open a gap as narrow as this crystal's in one that is really a metal, as r²SCAN's do in TaSe₂, though a real gap may also be wider."]}, "run_times": {"this_property": ["r²SCAN+rVV10 single point with band energies, 10 runs (40 atoms, 96 k-points, spin-polarised): from 82 s (bands at 18 k-points) to 9.5 min (bands at 133 k-points) on 16 vCPUs, summing to 50 min.", "BoltzTraP2, band interpolation and Boltzmann transport (40 atoms, 16 bands, 628 irreducible k-points): 8 s on 4 vCPUs (Intel Xeon).", "Together these used 13 vCPU-hours."]}}